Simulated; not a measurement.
{"formula": "TaCrCo", "space_group": "Amm2", "property": "electric field gradients and quadrupole couplings", "method": {"name": "r²SCAN", "program": "dft", "known_error": "In our tests on 74 crystals, none a known magnet or with a U, 83 quadrupole couplings lay typically 10% from the measured ones, but small ones can be far off, and in four salts with nearly degenerate d orbitals Fe's Mössbauer splittings were mostly 1.6 to 3 times too large."}, "notes": ["The gradients are for atoms at rest. Vzz is the tensor's principal value of largest size. A coupling is the size of eQVzz/h, for the isotope's tabulated quadrupole moment Q (Stone, IAEA, INDC(NDS)-0833, 2021). A site's number counts its element's sites in the structure's order.", "Spin–orbit coupling is left out, which can move the gradients at and beside Ta. In our tests it moved some heavy elements' by next to nothing, and Bi's in Bi₂Se₃ by over half.", "The gradients are those of the magnetic state, whose order, uneven filling of the orbitals or slight distortion can give a site a gradient or an asymmetry that the structure's symmetry forbids. Where it makes a site's atoms differ, the largest is given. An NQR line leaves out the hyperfine field of that order, which would split it.", "The remaining notes are on the crystal's structure and ground state.", "r²SCAN puts the magnetic metals Cr, Fe and Co too low in energy beside many of their compounds, so one that has been made can seem unstable, most of all where that element is among its competing phases.", "r²SCAN can give a metal moments that are too large, or that the real one lacks, and can choose the wrong order."], "caution": "Some of these results are doubtful; see the notes after them.", "structure": {"cell": {"a": 7.962, "b": 4.804, "c": 8.283}, "sites": [["Ta", "4c", 0.1897, 0, 0], ["Ta", "4c", 0.3161, 0, 0.3332], ["Cr", "2a", 0, 0, 0.4951], ["Cr", "2b", 0.5, 0, 0.829], ["Cr", "4d", 0, 0.244, 0.2512], ["Co", "4c", 0.2505, 0, 0.6654], ["Co", "4e", 0.5, 0.2446, 0.0789]], "relaxed_in": "r²SCAN", "starting_structure": "a calculated one from the Materials Project"}, "values": {"sites": {"Ta1": {"Vzz_1e21_V_per_m2": -3.02, "asymmetry": 0.06, "isotope": "181Ta", "quadrupole_coupling_size_MHz": 231, "highest_NQR_line_MHz": 49.6}, "Ta2": {"Vzz_1e21_V_per_m2": 2.03, "asymmetry": 0.05, "isotope": "181Ta", "quadrupole_coupling_size_MHz": 156, "highest_NQR_line_MHz": 33.4}, "Cr1": {"Vzz_1e21_V_per_m2": 0.48, "asymmetry": 0.85, "isotope": "53Cr", "quadrupole_coupling_size_MHz": 1.73, "highest_NQR_line_MHz": 0.963}, "Cr2": {"Vzz_1e21_V_per_m2": -1.78, "asymmetry": 0.62, "isotope": "53Cr", "quadrupole_coupling_size_MHz": 6.47, "highest_NQR_line_MHz": 3.44}, "Cr3": {"Vzz_1e21_V_per_m2": 0.53, "asymmetry": 0.68, "isotope": "53Cr", "quadrupole_coupling_size_MHz": 1.94, "highest_NQR_line_MHz": 1.04}, "Co1": {"Vzz_1e21_V_per_m2": -3.03, "asymmetry": 0.34, "Vzz_axis": "at 22° to its shortest bond (to Cr)", "isotope": "59Co", "quadrupole_coupling_size_MHz": 30.8, "highest_NQR_line_MHz": 6.52}, "Co2": {"Vzz_1e21_V_per_m2": -4.36, "asymmetry": 0.46, "Vzz_axis": "towards a neighbouring Cr", "isotope": "59Co", "quadrupole_coupling_size_MHz": 44.3, "highest_NQR_line_MHz": 9.29}}}, "ground_state": {"method": "r²SCAN", "program": "dft", "energy_above_hull_meV_per_atom": 111, "magnetic_order": "ferromagnetic", "kind_of_order_is_decided_in_this_method": false}, "notes_on_the_results": {"notes": ["By Löwdin's projections, Co1's d orbitals hold 7.75 electrons, and dxy + dx²−y² − (dxz + dyz)/2 − dz² is −0.05, with z along the axis of Vzz; Co2's d orbitals hold 7.77 electrons, and dxy + dx²−y² − (dxz + dyz)/2 − dz² is −0.11, with z along the axis of Vzz. These counts move charge from anions to cations, so they compare only between sites with like neighbours, and to about 0.03 electron. A positive imbalance makes Vzz more positive, but uneven p orbitals, which aren't counted, often outweigh it.", "At Ta1, Ta2, Cr1, Cr2 and Cr3, a coarser mesh of k-points may change the gradient by up to a quarter, or by 0.04 × 10²¹ V/m² where it is small.", "Where the asymmetry is near 1, Vzz's sign and axis say little.", "The remaining notes are on the crystal's structure and ground state.", "The magnetic order is undecided, since the lowest states are too close to rank with confidence."]}, "run_times": {"this_property": ["r²SCAN single point with electric field gradients, 2 runs (12 atoms, spin-polarised): 74 s (576 k-points) and 2.9 min (1,200 k-points) on 16 vCPUs (AMD EPYC).", "r²SCAN single point (12 atoms, 576 k-points, spin-polarised): 99 s on 16 vCPUs (AMD EPYC).", "Together these used 93 vCPU-minutes."]}}